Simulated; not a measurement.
{"formula": "NaMn5Cl12", "space_group": "C2/m", "property": "electric field gradients and quadrupole couplings", "method": {"name": "r²SCAN+U+rVV10 (U = 1.7 eV on Mn)", "program": "dft", "known_error": "In our tests on 74 crystals, none a known magnet or with a U, 83 quadrupole couplings lay typically 10% from the measured ones, but small ones can be far off, and in four salts with nearly degenerate d orbitals Fe's Mössbauer splittings were mostly 1.6 to 3 times too large."}, "notes": ["The gradients are for atoms at rest. Vzz is the tensor's principal value of largest size. A coupling is the size of eQVzz/h, for the isotope's tabulated quadrupole moment Q (Stone, IAEA, INDC(NDS)-0833, 2021). A site's number counts its element's sites in the structure's order.", "The remaining notes are on the crystal's structure and ground state.", "In our tests on five chlorides and bromides, the gap in r²SCAN with a U was up to 1.5 eV too narrow.", "r²SCAN+U+rVV10 can choose the wrong magnetic order, or give one to a crystal that really has none."], "caution": "Some of these results are doubtful; see the notes after them.", "structure": {"cell": {"a": 6.383, "b": 11.152, "c": 11.777, "beta": 80.23}, "sites": [["Na", "2a", 0, 0, 0], ["Mn", "2d", 0, 0.5, 0.5], ["Mn", "4g", 0, 0.3349, 0], ["Mn", "4h", 0, 0.1664, 0.5], ["Cl", "4i", 0.1283, 0, 0.6204], ["Cl", "4i", 0.3224, 0, 0.1223], ["Cl", "8j", 0.1292, 0.3334, 0.6189], ["Cl", "8j", 0.227, 0.1807, 0.8805]], "relaxed_in": "r²SCAN+U+rVV10 (U = 1.7 eV on Mn)", "starting_structure": "a calculated one from the Alexandria database"}, "values": {"sites": {"Na": {"Vzz_1e21_V_per_m2": 0.32, "asymmetry": 0.91, "isotope": "23Na", "quadrupole_coupling_size_MHz": 0.81, "highest_NQR_line_MHz": 0.457}, "Mn1": {"Vzz_1e21_V_per_m2": 0.95, "asymmetry": 0.28, "isotope": "55Mn", "quadrupole_coupling_size_MHz": 7.57, "highest_NQR_line_MHz": 2.24}, "Mn2": {"Vzz_1e21_V_per_m2": -0.87, "asymmetry": 0.22, "isotope": "55Mn", "quadrupole_coupling_size_MHz": 6.94, "highest_NQR_line_MHz": 2.06}, "Mn3": {"Vzz_1e21_V_per_m2": 1.05, "asymmetry": 0.19, "isotope": "55Mn", "quadrupole_coupling_size_MHz": 8.41, "highest_NQR_line_MHz": 2.51}, "Cl1": {"Vzz_1e21_V_per_m2": -2.25, "asymmetry": 0.13, "Vzz_axis": "at 60° to its shortest bond (to Mn)", "isotope": "35Cl", "quadrupole_coupling_size_MHz": 4.45, "highest_NQR_line_MHz": 2.23}, "Cl2": {"Vzz_1e21_V_per_m2": 9.01, "asymmetry": 0.65, "Vzz_axis": "at 12° to its shortest bond (to Mn)", "isotope": "35Cl", "quadrupole_coupling_size_MHz": 17.8, "highest_NQR_line_MHz": 9.5}, "Cl3": {"Vzz_1e21_V_per_m2": -2.57, "asymmetry": 0.2, "isotope": "35Cl", "quadrupole_coupling_size_MHz": 5.07, "highest_NQR_line_MHz": 2.55}, "Cl4": {"Vzz_1e21_V_per_m2": 13.5, "asymmetry": 0.25, "isotope": "35Cl", "quadrupole_coupling_size_MHz": 26.7, "highest_NQR_line_MHz": 13.5}}}, "ground_state": {"method": "r²SCAN+U+rVV10", "program": "dft", "energy_above_hull_meV_per_atom": 10, "magnetic_order": "ferromagnetic", "kind_of_order_is_decided_in_this_method": false}, "notes_on_the_results": {"notes": ["By Löwdin's projections, Cl2's p orbital along the axis of Vzz holds 1.77 electrons, and the two across it 1.91 each on average; Cl3's p orbital along the axis of Vzz holds 1.89 electrons, and the two across it 1.86 each on average; Cl4's p orbital along the axis of Vzz holds 1.71 electrons, and the two across it 1.91 each on average. These counts move charge from anions to cations, so they compare only between sites with like neighbours, and to about 0.03 electron. In our tests such counts followed large changes of a gradient, but not always those of about 10%.", "The gradients are those of the magnetic state, whose order, uneven filling of the orbitals or slight distortion can give a site a gradient or an asymmetry that the structure's symmetry forbids. Where it makes a site's atoms differ, the largest is given. Vzz runs from +9.0 to +13.5 at Cl4. An NQR line leaves out the hyperfine field of that order, which would split it.", "Where the asymmetry is near 1, Vzz's sign and axis say little.", "The remaining notes are on the crystal's structure and ground state.", "A distortion to a lower symmetry strains the crystal by up to 1.2% and shifts atoms by up to 0.07 Å, which is averaged out in the structure that is given.", "The electrons with a U may settle in several states, and this is the lowest that a search found in this cell."]}, "run_times": {"this_property": ["r²SCAN+U+rVV10 single point with electric field gradients (36 atoms, 128 k-points, spin-polarised): 7.2 min on 16 vCPUs (AMD EPYC).", "r²SCAN+U+rVV10 single point (36 atoms, 128 k-points, spin-polarised): 5.6 min on 32 vCPUs (Intel Xeon).", "Together these used 4.9 vCPU-hours."]}}